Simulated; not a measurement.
{"formula": "Y6P5S", "space_group": "C2/m", "property": "electric field gradients and quadrupole couplings", "method": {"name": "r²SCAN", "program": "dft", "known_error": "In our tests on 74 crystals, 83 quadrupole couplings of various elements lay typically 10% from the measured ones, and within 25% four times in five, though small ones can be far off."}, "notes": ["The gradients are for atoms at rest. Vzz is the tensor's principal value of largest size. A coupling is the size of eQVzz/h, for the isotope's tabulated quadrupole moment Q (Stone, IAEA, INDC(NDS)-0833, 2021). A site's number counts its element's sites in the structure's order."], "caution": "Some of these results are doubtful; see the notes after them.", "values": {"sites": {"Y1": {"Vzz_1e21_V_per_m2": 3.06, "asymmetry": 0.05}, "Y2": {"Vzz_1e21_V_per_m2": 3.14, "asymmetry": 0.02}, "P1": {"Vzz_1e21_V_per_m2": -0.75, "asymmetry": 0.69}, "P2": {"Vzz_1e21_V_per_m2": 0.41, "asymmetry": 0.16}, "P3": {"Vzz_1e21_V_per_m2": -0.26, "asymmetry": 0.24}, "S": {"Vzz_1e21_V_per_m2": 0.07, "asymmetry": 0.35, "Vzz_axis": "at 45° to its shortest bond (to Y)", "isotope": "33S", "quadrupole_coupling_size_MHz": 0.113, "highest_NQR_line_MHz": 0.058}}}, "structure": {"cell": {"a": 6.927, "b": 11.998, "c": 6.93, "beta": 109.44}, "sites": [["Y", "4i", 0.247, 0, 0.7528], ["Y", "8j", 0.2472, 0.1687, 0.2476], ["P", "2a", 0, 0, 0], ["P", "4g", 0, 0.3345, 0], ["P", "4h", 0, 0.1669, 0.5], ["S", "2d", 0, 0.5, 0.5]], "relaxed_in": "r²SCAN", "starting_structure": "a calculated one from the Alexandria database"}, "ground_state": {"method": "r²SCAN", "program": "dft", "energy_above_hull_meV_per_atom": 0, "magnetic_order": "none"}, "notes_on_the_results": {"notes": ["At S, a coarser mesh of k-points changes the gradient by 25%.", "By Löwdin's projections, S's p orbital along the axis of Vzz holds 1.60 electrons, and the two across it 1.60 each on average. These counts move charge from anions to cations, so they compare only between sites with like neighbours, and to about 0.03 electron. In our tests an imbalance of under 0.2 electron followed the gradient poorly.", "At Y1, Y2, P1, P2 and P3, a coarser mesh of k-points may change the gradient by up to a quarter, or by 0.04 × 10²¹ V/m² where it is small."]}, "run_times": {"this_property": ["r²SCAN single point with electric field gradients, 2 runs (12 atoms): 11 s (7×7×7 k-mesh) and 15 s (9×9×9 k-mesh) on 16 vCPUs (AMD EPYC).", "r²SCAN single point (12 atoms, 7×7×7 k-mesh): 14 s on 16 vCPUs (AMD EPYC).", "Together these used 11 vCPU-minutes."]}}